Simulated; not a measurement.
{"formula": "BiSc(PO4)2", "space_group": "P-3m1", "property": "elastic stiffness", "method": {"name": "r²SCAN, from the stresses under strains of about 1% with the atoms relaxed, at 0 K", "program": "dft", "known_error": "In our tests of r²SCAN on semiconductors and insulators without moments, the bulk modulus was typically 6% from the measured one (167 crystals), and the shear modulus 4%, mostly too high (57)."}, "notes": ["The constants are the independent ones, in Voigt's notation, with x along a and y in the plane of a and b.", "The first three moduli are a polycrystal's, as Hill's means of Reuss's and Voigt's bounds, and they give the sound speeds and the Debye temperature. The hydrostatic bulk modulus is a single crystal's, in the limit of zero pressure. The minimum conductivity is Cahill's estimate of what vibrations alone would carry in the same solid fully disordered, at high temperature, and isn't the crystal's.", "An elastically stable crystal can still have unstable vibrations.", "The values leave out spin–orbit coupling.", "The remaining notes are on the crystal's structure and ground state.", "With spin–orbit coupling a gap in r²SCAN is usually too narrow, so it needn't be nearer the real one than the gap without."], "caution": "Some of these results are doubtful; see the notes after them.", "structure": {"cell": {"a": 5.178, "c": 6.727}, "sites": [["Bi", "1a", 0, 0, 0], ["Sc", "1b", 0, 0, 0.5], ["P", "2d", "1/3", "2/3", 0.2148], ["O", "2d", "1/3", "2/3", 0.9895], ["O", "6i", 0.1716, 0.8284, 0.2932]], "relaxed_in": "r²SCAN", "starting_structure": "a calculated one from the Alexandria database"}, "values": {"bulk_modulus_GPa": 125, "shear_modulus_GPa": 45.7, "young_modulus_GPa": 122, "poisson_ratio": 0.34, "elastically_stable": true, "elastic_constants_GPa": {"C11": 212, "C12": 115, "C13": 75.4, "C33": 181, "C44": 56.5, "C14": 31.5}, "density_g_per_cm3": 4.72, "hydrostatic_bulk_modulus_GPa": 124, "bulk_modulus_bounds_GPa": [124, 126], "shear_modulus_bounds_GPa": [36.6, 54.9], "universal_anisotropy_index": 2.5, "bulk_over_shear_modulus": 2.73, "young_moduli_along_x_y_z_GPa": [99.6, 99.6, 147], "linear_compressibilities_along_x_y_z_per_TPa": [2.21, 2.21, 3.67], "longitudinal_sound_speed_km_per_s": 6.28, "transverse_sound_speed_km_per_s": 3.11, "mean_sound_speed_km_per_s": 3.49, "debye_temperature_K": 442, "minimum_lattice_thermal_conductivity_W_per_m_K": 1.3}, "ground_state": {"method": "r²SCAN", "program": "dft", "energy_above_hull_meV_per_atom": 93, "magnetic_order": "none"}, "notes_on_the_results": {"notes": ["The crystal is so anisotropic that its polycrystal's shear modulus, and what follows from that, is only a rough guide.", "The remaining notes are on the crystal's structure and ground state.", "Without spin–orbit coupling, a wide gap in r²SCAN of an oxide of Bi is typically within about 10% of the measured edge of absorption."]}, "run_times": {"this_property": ["r²SCAN relaxation in a fixed cell for the elastic constants, 4 runs (12 atoms, 144 k-points): from 10 s to 13 s (both of those: 6 steps) on 16 vCPUs (AMD EPYC), summing to 47 s.", "r²SCAN relaxation in a fixed cell for the elastic constants (12 atoms, 144 k-points, 2 steps): 10 s on 4 vCPUs (AMD EPYC).", "Together these used 13 vCPU-minutes."]}}